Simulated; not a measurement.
{"formula": "Li10N3Br", "space_group": "P-6m2", "property": "second-order optical susceptibility", "method": {"name": "r²SCAN perturbation theory to third order, for the electrons at low frequency with the ions held", "program": "The DFT code, with our own scripts for the figures over directions", "known_error": "In our tests on 17 crystals with gaps over 1.5 eV in r²SCAN, a main entry was typically 15% from the one measured with infrared light and at worst 3 times it, in NaNO₂, and small entries were far rougher."}, "notes": ["The response has local fields but no excitons, and keeps r²SCAN's own gap, which is about 1.9 eV on its k-mesh, though a mesh can miss the band edges.", "d is half of χ⁽²⁾, in Voigt's notation with x along a and z along c. Symmetry, and Kleinman's at low frequency, gives the entries that aren't listed, and all change sign in the inverted crystal.", "A powder's d is Kurtz and Perry's root mean square over orientations, which ignores phase matching. The largest d is a size, without its sign.", "A direction in square brackets is a lattice vector's.", "The remaining notes are on the crystal's structure and ground state.", "The gap in r²SCAN is typically 20 to 30% too narrow, by our tests."], "caution": "Some of these results are doubtful; see the notes after them.", "values": {"powder_d_pm_per_V": 0.52, "largest_d_with_pump_and_harmonic_polarised_alike_pm_per_V": 0.76, "light_polarised_for_that_d": "along [1 −1 0]", "d_pm_per_V": {"d22": -0.76}, "refractive_indices_for_light_polarised": {"across c": 2.127, "along c": 2.101}, "miller_ratio_pm_per_V": 0.012}, "structure": {"cell": {"a": 7.363, "c": 3.846}, "sites": [["Li", "1a", 0, 0, 0], ["Li", "3j", 0.1653, 0.8347, 0], ["Li", "3j", 0.5547, 0.4453, 0], ["Li", "3k", 0.8415, 0.1585, 0.5], ["N", "3j", 0.8419, 0.1581, 0], ["Br", "1d", "1/3", "2/3", 0.5]], "relaxed_in": "r²SCAN", "starting_structure": "a calculated one from the Materials Project"}, "ground_state": {"method": "r²SCAN", "program": "dft", "energy_above_hull_meV_per_atom": 0, "magnetic_order": "none"}, "notes_on_the_results": {"notes": ["Miller's ratio is the powder's d over the cube of the mean linear susceptibility. The run bounds its own numerical error at 0.01 pm/V in an entry of d.", "A polar vibration, at 18i cm⁻¹, is too near zero to tell whether the crystal would distort."]}, "run_times": {"this_property": ["r²SCAN DFPT Raman tensors and χ⁽²⁾ with their ground state (14 atoms, 54 k-points, 112-point k-mesh for the density and further k-points of its own for the field's response): 52 s on 16 vCPUs (AMD EPYC)."]}}